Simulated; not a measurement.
{"formula": "Na5Ti2Si2O9(PO4)", "space_group": "P-1", "property": "band gap under pressure", "method": {"name": "r²SCAN, from cells of slightly less and more volume with the shape and atoms relaxed, at 0 K", "program": "dft", "known_error": "In our tests of r²SCAN on nine mostly stiff crystals without moments, the gap's dE/d ln V was on average 1.0 eV from the measured one and its dE/dP 7 meV per GPa, though a soft crystal's error per GPa can be many times that."}, "notes": ["The remaining notes are on the crystal's structure and ground state.", "In a wide-gap oxide of Ti, V, Nb, Ta, Mo or W, the gap in r²SCAN is typically 0 to 15% below the measured edge of absorption, by our tests."], "structure": {"cell": {"a": 5.393, "b": 7.086, "c": 14.453, "alpha": 99.94, "beta": 96.61, "gamma": 90.6}, "sites": [["Na", "2i", 0.1753, 0.4223, 0.2323], ["Na", "2i", 0.2431, 0.7414, 0.4166], ["Na", "2i", 0.2425, 0.1192, 1.0024], ["Na", "2i", 0.3229, 0.0316, 0.638], ["Na", "2i", 0.3261, 0.5401, 0.6032], ["Ti", "2i", 0.1729, 0.9299, 0.2216], ["Ti", "2i", 0.2229, 0.6176, 0.0105], ["Si", "2i", 0.3233, 0.7953, 0.8233], ["Si", "2i", 0.3529, 0.3585, 0.8019], ["P", "2i", 0.1778, 0.2263, 0.4311], ["O", "2i", 0.0524, 0.8721, 0.7919], ["O", "2i", 0.082, 0.4236, 0.0682], ["O", "2i", 0.0986, 0.2388, 0.7562], ["O", "2i", 0.1022, 0.7753, 0.5592], ["O", "2i", 0.1374, 0.829, 0.0911], ["O", "2i", 0.2345, 0.0343, 0.3647], ["O", "2i", 0.2511, 0.4014, 0.3888], ["O", "2i", 0.3197, 0.5703, 0.7687], ["O", "2i", 0.3313, 0.2304, 0.5279], ["O", "2i", 0.3606, 0.7999, 0.9358], ["O", "2i", 0.4121, 0.3937, 0.9173], ["O", "2i", 0.411, 0.7278, 0.2501], ["O", "2i", 0.4541, 0.0942, 0.2113]], "relaxed_in": "r²SCAN", "starting_structure": "a calculated one from the Materials Project"}, "values": {"gap_slope_with_pressure_meV_per_GPa": 17.7, "gap_slope_with_log_volume_eV": -1.6, "least_direct_gap_slope_with_log_volume_eV": -1.37, "hydrostatic_bulk_modulus_GPa": 90.5}, "ground_state": {"method": "r²SCAN", "program": "dft", "energy_above_hull_meV_per_atom": 0, "band_gap_eV": 3.06, "magnetic_order": "none"}, "notes_on_the_results": {"notes": ["With 2% less and more volume (steps of 0.02 in ln V), and the shape and atoms relaxed, the pressure changes by +1.91 and −1.71 GPa, which is a bulk modulus of 90.5 GPa. Each 1% of volume changes a by 0.27%, b by 0.21% and c by 0.53%, and the angles too.", "The r²SCAN gap changes by +31 meV when squeezed and by −33 meV when stretched, so dE/d ln V is −1.60 eV and dE/dP is 17.7 meV per GPa.", "The least direct gap changes by +26 meV when squeezed and by −29 meV when stretched, so its dE/d ln V is −1.37 eV and its dE/dP is 15.1 meV per GPa."]}, "run_times": {"this_property": ["r²SCAN relaxation in a fixed cell, 9 runs (46 atoms, 80 k-points): from 32 s (2 steps) to 2.8 min (8 steps) on 16 vCPUs, summing to 14 min.", "r²SCAN single point with band energies, 3 runs (46 atoms, 24 k-points, bands at 57 k-points): 19 to 43 s each on 16 vCPUs, summing to 88 s.", "Together these used 4.2 vCPU-hours."]}}